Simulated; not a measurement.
{"formula": "CsCuTeBr6", "space_group": "C2", "property": "effective masses", "method": {"name": "r²SCAN+rVV10 without spin–orbit coupling or phonons, as the bare bands' conductivity masses, averaged over each edge's carriers at 300 K", "program": "The DFT code and BoltzTraP2 26.3.1"}, "notes": ["A carrier's mass is the harmonic mean over directions.", "The distance to the next band is the least at one k-point, among the states within 0.1 eV of the edge.", "A density-of-states mass gives the effective density of states at 300 K, and can lie under the conductivity mass where a band isn't parabolic.", "Spin–orbit coupling on its heavy atoms can change the masses markedly.", "Values are capped at 50 mₑ. A heavier mass is only rough, and the interpolation's noise can make it far too light.", "Coordinates of k are in the reciprocal axes of the conventional cell.", "The remaining notes are on the crystal's structure and ground state.", "r²SCAN binds monovalent Cu in halides too weakly against divalent Cu and the metal, by 0.3 to 0.5 eV for each Cu atom in our tests against measurement. So it makes the real CuCl, CuBr and CuI unstable, and halides with less Cu too stable.", "r²SCAN+rVV10 puts Cu's and Ag's filled d levels too high, so such a compound's gap is typically 1 to 2 eV too narrow, and can close.", "With spin–orbit coupling a gap in r²SCAN+rVV10 is usually too narrow, so it needn't be nearer the real one than the gap without."], "caution": "Some of these results are doubtful; see the notes after them.", "values": {"electron_mass_mₑ": 5.7, "electron_masses_by_direction_mₑ": {"at 7° from [10−1]": 2.6, "at 3° from [101]": 9.2, "along b": 28}, "electron_density_of_states_mass_mₑ": 9.2, "effective_density_of_conduction_states_at_300_K_per_cm3": 7.1e+20, "conduction_bottom_at": "near k = (0.26, 1, 0.23)", "distance_to_the_next_conduction_band_eV": 0.15, "hole_mass_mₑ": 22, "hole_masses_by_direction_mₑ": {"along b": 13, "at 9° from a": 23, "at 9° from the normal to the ab plane": "over 50"}, "hole_density_of_states_mass_mₑ": 17, "effective_density_of_valence_states_at_300_K_per_cm3": 1.7e+21, "valence_top_at": "near k = (0.33, 1, −0.44)", "distance_to_the_next_valence_band_eV": 0.01}, "structure": {"cell": {"a": 6.834, "b": 13.109, "c": 7.325, "beta": 97.61}, "sites": [["Cs", "2a", 0, 0, 0], ["Cu", "2b", 0, 0.4148, 0.5], ["Te", "2b", 0, 0.7052, 0.5], ["Br", "4c", 0.1692, 0.5409, 0.3306], ["Br", "4c", 0.245, 0.823, 0.3183], ["Br", "4c", 0.2365, 0.2295, 0.1956]], "relaxed_in": "r²SCAN+rVV10", "starting_structure": "a calculated one from the Alexandria database"}, "ground_state": {"method": "r²SCAN+rVV10", "program": "dft", "energy_above_hull_meV_per_atom": 94, "magnetic_order": "none"}, "notes_on_the_results": {"notes": ["The valence band comes within 0.02 eV of its top at a point near k = (0.26, 1, 0.23) too.", "Holes, whose edge lies at a point near k = (0.33, 1, −0.44): 12.7 mₑ along b, 23.1 at 9° from a and 77 at 9° from the normal to the ab plane, with a harmonic mean of 22.3. Their band comes within 0.02 eV of that edge at a point near k = (0.26, 1, 0.23), where the gap counts as direct. Their density-of-states mass, with all bands and valleys, is 16.8 mₑ. At the edge's own wavevector, the next band lies 0.22 eV lower. Among the states within 0.1 eV of the edge, that vertical distance falls to about 0.01 eV.", "HSE06 puts a band edge in another valley, so the masses may differ from these."], "on_the_method": {"known_error": "We have no test on bands as narrow as its electrons' and holes', whose masses depend strongly on the functional, and whose real carriers often hop as small polarons."}}, "run_times": {"this_property": ["r²SCAN+rVV10 single point with band energies, 5 runs (9 atoms, 36 k-points): from 9 s (bands at 63 k-points) to 28 s (bands at 320 k-points) on 16 vCPUs (Intel Xeon), summing to 1.8 min.", "r²SCAN+rVV10 single point with band energies (9 atoms, 36 k-points, bands at 2 k-points): 18 s on 4 vCPUs (Intel Xeon).", "BoltzTraP2, band interpolation and Boltzmann transport (9 atoms, 6 bands, 398 irreducible k-points): 4 s on 4 vCPUs (AMD EPYC).", "Together these used 31 vCPU-minutes."]}}